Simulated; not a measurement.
{"material": "amorphous Hf₈₃Si₁₇ oxide", "nominal_atomic_percent": {"Hf": 27.67, "O": 66.67, "Si": 5.67}, "how_its_cells_were_made": "The learned potential PET-MAD-S 1.6 cooled 6 melts of about 101 atoms (starting temperature 4300 to 4500 K) at 94 to 99 K/ps, with its pressure corrected to DFT's, to 45% of their starting temperature, and then to 300 K in a few ps. VASP, in r²SCAN+rVV10 without spin, then relaxed each glass's atoms and volume at 0 K. Springs kept the hot anions from pairing. So fast a quench leaves more disorder than a real glass has, and the composition may really crystallise or unmix.", "cell": "Number 6 of 6. One cell's values scatter about the glass's.", "atoms_in_the_cell": {"Hf": 28, "O": 66, "Si": 5}, "structure": {"method": "A learned potential's quench, last relaxed in r²SCAN+rVV10 by our DFT code.", "cubic_cell_side_angstrom": 10.64, "positions_angstrom": {"Hf": [[10.45, 5.63, 8.19], [4.29, 1.73, 7.8], [7.37, 8.26, 2.16], [6.07, 5.26, 2.5], [1.8, 2.17, 5.23], [7.88, 5.75, 10.59], [6.62, 0.25, 9.98], [5.3, 3.75, 10.18], [10.2, 1.6, 8.82], [9.29, 3.56, 3.4], [9.08, 9.09, 9.39], [2.85, 6.68, 0.17], [1.88, 6.84, 5.29], [9.08, 0.39, 1.71], [2.99, 4.77, 7.7], [8.22, 6.06, 5.04], [5.11, 6.92, 5.22], [6.26, 9.79, 6.75], [1.97, 1.27, 1.56], [9.29, 1.44, 5.67], [0.1, 6.34, 2.46], [2.97, 4.41, 2.56], [6.25, 1.98, 4.96], [0.72, 3.94, 0.01], [1.27, 10.08, 6.86], [3.34, 9.55, 9.13], [7.43, 3.9, 7.24], [4.07, 10.02, 4.35]], "O": [[6.48, 6.72, 1.16], [5.64, 8.94, 5.07], [5.59, 9.2, 2.53], [8.68, 0.83, 10.07], [8.68, 2.19, 7.55], [2.1, 10.3, 0.22], [6.95, 1.09, 1.32], [7.11, 4.35, 9.12], [8.96, 5.24, 6.9], [3.65, 3.26, 8.99], [1.65, 5.47, 1.28], [7.62, 9.28, 0.35], [1.89, 5.43, 9.34], [0.47, 1.44, 6.79], [0.23, 3.55, 8.64], [0.55, 8.19, 6.24], [5.84, 1.99, 9.26], [5.31, 0.9, 3.45], [9.96, 5.46, 4.24], [4.7, 2.37, 1.07], [3.3, 10.37, 2.43], [0.44, 1.91, 10.63], [10.26, 4.16, 1.82], [9.77, 5.21, 10.12], [2.61, 0.64, 8.23], [1.81, 5.56, 3.75], [4.33, 7.72, 9.44], [7.56, 9.85, 8.32], [8.64, 1.65, 3.3], [0.29, 7.87, 3.87], [8.72, 9.53, 2.87], [3.73, 7.99, 1.31], [1.25, 5.51, 6.77], [3.0, 3.05, 6.53], [6.02, 3.12, 3.17], [3.59, 6.04, 6.23], [1.22, 7.82, 1.44], [10.23, 9.53, 0.4], [7.99, 3.09, 5.28], [0.34, 0.78, 2.38], [5.65, 7.73, 7.18], [7.79, 4.86, 3.39], [4.78, 10.16, 0.15], [2.3, 3.16, 1.03], [5.12, 10.42, 8.34], [5.71, 2.89, 6.68], [6.68, 6.96, 3.78], [7.44, 0.48, 5.69], [4.81, 5.44, 8.63], [8.99, 6.86, 1.59], [6.99, 6.98, 9.26], [3.35, 8.06, 4.56], [4.46, 5.4, 3.69], [6.52, 5.46, 6.0], [1.77, 8.21, 9.74], [6.86, 4.23, 0.88], [2.63, 2.56, 3.45], [9.73, 7.4, 8.75], [10.17, 10.23, 5.3], [2.32, 0.22, 5.18], [4.22, 5.11, 0.94], [8.65, 7.98, 5.38], [4.85, 0.61, 5.95], [10.61, 2.77, 4.73], [2.81, 8.91, 7.33], [10.5, 10.2, 8.39]], "Si": [[5.51, 6.95, 8.62], [5.76, 1.85, 2.15], [4.35, 9.43, 1.54], [1.1, 9.0, 0.38], [10.09, 8.63, 5.04]]}}, "density": {"method": "The volume that VASP's r²SCAN+rVV10 gave after the learned potential's quench.", "known_error": "It was 4% from the measured density (root mean square) in 45 oxide glasses and dense films.", "g_per_cm3": 8.54}, "thermal_conductivity": {"method": "Calculated by the harmonic theory of Allen and Feldman, in r²SCAN+rVV10 without spin, by our plane-wave PAW DFT code. That relaxed the cell's atoms again at its volume, to 0.003 eV/Å, and found its force constants by perturbation theory, at 500 eV and Γ. They were interpolated to 4×4×4 wavevectors, with the long-ranged forces of the Born charges. A mode's diffusivity sums its couplings to the others by the heat flux, and we gave that sum's delta function a Gaussian's standard deviation of 1.2 meV, which is four spacings of the lower half of the modes. The modes have Bose–Einstein statistics, and the structure is frozen at every temperature. Anharmonicity, the long free paths of sound waves, any electrons' heat and a film's interfaces are left out.", "known_error": "It usually reads low, and it failed its check on films. For about 55 bulk oxide glasses at room temperature, it gave a median 0.8 of the measured value, and 0.65 to 1.1 for eight in ten. About a quarter of those were measured as diffusivities, which we multiplied by our own heat capacities. For 19 oxide and nitride films the median was 0.8 too, but that range was 0.5 to 1.6, and it predicted the changes between one laboratory's films no better than assuming none. In–Zn and In–Ga–Zn oxides read 0.45 to 0.75, and no oxide of Hf or Zr could be checked. Other temperatures are nearly unchecked, and the cold values can be much lower still, as Si₃N₄'s was at 100 K.", "at_300_k_w_per_m_k": 0.796, "along_x_y_and_z_at_300_k_w_per_m_k": [0.81, 0.78, 0.798], "by_temperature_w_per_m_k": {"100 K": 0.395, "150 K": 0.543, "200 K": 0.655, "250 K": 0.737, "300 K": 0.796, "400 K": 0.871, "500 K": 0.913, "600 K": 0.938}}, "dielectric_response": {"method": "Perturbation theory in r²SCAN+rVV10 by our DFT code, on a shifted 2×2×2 mesh, with the ions' part from the harmonic modes at Γ. One soft mode can dominate that part in a cell.", "known_error": "These weren't themselves checked against measurements. In 356 oxide cells both constants were a median 2% above those of a method in VASP, whose static constant erred by about 25% against measured oxides. That one was 1.6 to 1.8 times too high for five of nine films with much La or Zr, and only 0.4 to 0.6 of the four highest measured constants, those of Nb₂O₅, SrTa₂O₆, LaLuO₃ and a bismuth borate.", "electronic_dielectric_constant": 4.1, "static_dielectric_constant": 16.3, "mean_born_charges_e": {"Hf": 4.95, "O": -2.37, "Si": 3.55}}, "run_times": ["r²SCAN+rVV10 relaxation, perturbation theory with a field and Allen–Feldman sums in our DFT code (99 atoms): 568 s on 16 vCPUs (AMD EPYC)."]}